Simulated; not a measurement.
{"formula": "PrRe4Si2", "space_group": "Cmmm", "property": "relaxed structure and formation energy", "method": {"name": "r²SCAN", "program": "our DFT code", "known_error": "On compounds of trivalent lanthanides with 4f in the core in our tests, it missed measured volumes by 1.5% and five formation enthalpies by 0.1 eV per atom on average. Its competing phases and elements may have used one too. Put on one zero, their energies agreed within 0.13 meV per atom in nine of ten, but about one magnetic run in fifty ended in another state."}, "notes": ["A learned potential took the relaxation's first steps, and DFT finished it. No distortion of lower symmetry was looked for, except any that an order of spins or orbitals brings, so the crystal may be unstable against one.", "The values with spin–orbit coupling rest on a further run, with no atom moved. All the others leave it out. In our tests on six compounds, our DFT code and VASP differed by 0.01 eV per atom on average in the coupling's effect on the formation energy. The coupling's change in the states at the Fermi level is from a coarse mesh of k-points, which in our tests left it up to 0.06 per eV per atom off.", "The hull is built from a list of measured and predicted phases of these elements, in the same method. Most of those were relaxed by a learned potential and then loosely by DFT, which in a few left the potential's cell as it was.", "The states at the Fermi level are averaged over about 0.1 eV.", "A label such as Re1 counts that element's sites, in the structure's order.", "The formation energy is relative to double hcp Pr, hcp Re and diamond Si.", "A real form can lie above another if it is made at high pressure or temperature. DFT can also misrank two forms, as r²SCAN puts rutile above anatase, and hcp Co above bcc.", "Pr is calculated as trivalent, with its 4f electrons held in the core, so their moment and levels are left out. Its PAW file is pslibrary's, regenerated with an added f projector that was set by agreement with VASP.", "Holding 4f in the core leaves false steps in formation energy from one lanthanide to the next. The energy above the hull mostly cancels these steps. A frozen 4f shell overstates the lanthanides' contraction. In our r²SCAN tests against measured cells, insulators' volumes were typically 2% too large with Pr or Nd and 1 to 2% too small with Dy to Tm, against 0.5% too large with Y, La or Lu.", "Its values with spin–orbit coupling are our DFT code's without it, plus the changes that VASP finds in r²SCAN, since our DFT code can't add it with our PAW files that hold 4f electrons in the core."], "values": {"formation_energy_eV_per_atom": -0.462, "energy_above_hull_meV_per_atom": 10, "band_gap_eV": 0.0, "states_at_fermi_level_per_eV_per_atom": 0.61, "unenhanced_sommerfeld_coefficient_mJ_per_K2_per_mol_of_atoms": 1.45, "density_g_per_cm3": 12.97, "volume_Å3_per_atom": 17.23, "magnetic_order_without_4f_moments": "none", "formation_energy_with_spin_orbit_eV_per_atom": -0.446, "band_gap_with_spin_orbit_eV": 0.0, "states_at_fermi_level_with_spin_orbit_per_eV_per_atom": 0.58, "dimensions_of_bonding": 3, "is_polar": false, "nearest_neighbours_Å": {"Si–Si": 2.52, "Re–Si": 2.53, "Pr–Si": 3.2}, "neighbours": {"Pr": "8 Si at 3.20 Å and 8 Re (4 at 3.39 and 4 at 3.45 Å)", "Re1": "2 Si at 2.55 Å, 8 Re (2 at 2.55, 2 at 2.58 and 4 at 2.94 Å) and 2 Pr at 3.45 Å", "Re2": "2 Si at 2.53 Å, 8 Re (2 at 2.58, 2 at 2.63 and 4 at 2.94 Å) and 2 Pr at 3.39 Å [1 more Si at 3.02 Å]", "Si": "1 Si at 2.52 Å, 4 Re (2 at 2.53 and 2 at 2.55 Å) and 4 Pr at 3.20 Å [1 more Re at 3.02 Å]"}, "lowest_mixture_of_other_formulas": [{"formula": "PrRe2Si2", "space_group": "Imma", "share_of_atoms": 0.714, "formation_energy_eV_per_atom": -0.57, "structure_is_by_analogy": true}, {"formula": "Re", "share_of_atoms": 0.286}], "energy_above_that_mixture_meV_per_atom": -55}, "structure": {"cell": {"a": 4.179, "b": 13.913, "c": 4.148}, "sites": [["Pr", "2a", 0, 0, 0], ["Re", "4i", 0, 0.3027, 0], ["Re", "4j", 0, 0.1925, 0.5], ["Si", "4j", 0, 0.4095, 0.5]], "relaxed_in": "r²SCAN", "before_relaxation": {"source": "a calculated one from the Materials Project", "space_group": "Cmmm", "cell": {"a": 4.177, "b": 14.104, "c": 4.133}, "sites": [["Pr", "2a", 0, 0, 0], ["Re", "4i", 0, 0.3039, 0], ["Re", "4j", 0, 0.1897, 0.5], ["Si", "4j", 0, 0.4107, 0.5]]}}, "notes_on_the_results": {"notes": ["The crystal lies 10 meV per atom above another structure of this formula, one built by analogy with a form of NdRe₄Si₂, in space group Pnnm. That structure has a formation energy of −0.472 eV per atom and 16.9 Å³ per atom, and is listed with 28 atoms in its primitive cell. On its own mesh of k-points, that structure's gap is zero in r²SCAN.", "The relaxed crystal is itself among the listed phases, one from the Materials Project, and the Materials Project or the COD lists a sample in its space group.", "No lower state came from starting with parallel or opposed spins."]}, "run_times": {"relaxation_and_ground_state": ["The learned potential PET-OMat, first guess at the structure, which DFT may not use (7 atoms): 12 s on 4 vCPUs (AMD EPYC).", "Our DFT code, r²SCAN single point, 12 runs: from 8 s (7 atoms, 280 k-points, light settings) to 22 s (14 atoms, 140 k-points, spin-polarised, light settings) on 4 vCPUs, summing to 2.7 min.", "Our DFT code, r²SCAN single point (14 atoms, 144 k-points, spin-polarised, light settings): 10 s on 16 vCPUs (AMD EPYC).", "Our DFT code, r²SCAN relaxation, 2 runs (7 atoms): 10 s (720 k-points, 4 steps) and 13 s (336 k-points, 10 steps) on 16 vCPUs (AMD EPYC).", "Our DFT code, r²SCAN single point with band energies (7 atoms, 400 k-points, bands at 302 k-points): 8 s on 16 vCPUs (AMD EPYC)."]}}